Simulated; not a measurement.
{"formula": "NaCa2PuBr8", "space_group": "P2/m", "property": "Bader charges", "method": {"name": "r²SCAN+U (U = 1 eV on Pu), with Bader's analysis of the density", "program": "our DFT code", "known_error": "In our tests on over 100 crystals, our DFT code's and VASP's mean charges of an element differed by 0.01 e in the median, and by about 0.3 e at most, in perchlorates, where our DFT code's match a calculation with all the electrons."}, "notes": ["Sites are numbered by element in the order of the structure's list, and are given only where an element's atoms differ by 0.05 e or more.", "A Bader charge is not an oxidation state: in a salt it's usually smaller, and in an alloy it also counts how the atoms share the space.", "Our own script averages the atoms' charges, and gives any maximum of the density on a bond between two like atoms of a non-metal or metalloid to those atoms.", "The values leave out spin–orbit coupling.", "The remaining notes are on the crystal's structure and ground state.", "With spin–orbit coupling a gap in r²SCAN+U is usually too narrow, so it needn't be nearer the real one than the gap without.", "r²SCAN+U can choose the wrong magnetic order, or give one to a crystal that really has none."], "caution": "The crystal's structure or ground state is in some doubt; see the notes after the results.", "values": {"mean_charges_e": {"Na": 0.88, "Ca": 1.58, "Pu": 1.98, "Br": -0.75}, "charges_of_unlike_sites_e": {"Br1": -0.79, "Br2": -0.75, "Br3": -0.74}, "mean_basin_volumes_Å3": {"Na": 9.8, "Ca": 14.1, "Pu": 21.7, "Br": 42.2}}, "structure": {"cell": {"a": 6.616, "b": 8.723, "c": 6.958, "beta": 90.24}, "sites": [["Na", "1a", 0, 0, 0], ["Ca", "2l", 0.5, 0.2394, 0.5], ["Pu", "1b", 0, 0.5, 0], ["Br", "2m", 0.265, 0, 0.3373], ["Br", "2n", 0.263, 0.5, 0.3395], ["Br", "4o", 0.2395, 0.2581, 0.8368]], "relaxed_in": "r²SCAN+U (U = 1 eV on Pu)", "starting_structure": "a calculated one from the Alexandria database"}, "ground_state": {"method": "r²SCAN+U", "program": "our DFT code", "energy_above_hull_meV_per_atom": 20, "magnetic_order": "ferromagnetic", "kind_of_order_is_decided_in_this_method": false}, "notes_on_the_results": {"notes": ["The remaining notes are on the crystal's structure and ground state.", "The ground state's moments on plutonium are the spins alone, without the orbital moments that spin–orbit coupling brings. The real moments on plutonium, and their order, may be quite different, or they may vanish.", "The magnetic order is undecided, since the lowest states are too close to rank with confidence.", "An order of the f orbitals strains the crystal by up to 0.2%, which is averaged out in the structure that is given."]}, "run_times": {"this_property": ["Our DFT code, r²SCAN+U single point with Bader charges (12 atoms, 96 k-points, spin-polarised): 68 s on 16 vCPUs (Intel Xeon)."]}}